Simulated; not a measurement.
{"formula": "Rb3Tl3GeI8", "space_group": "R-3m", "property": "Bader charges", "method": {"name": "r²SCAN+rVV10, with Bader's analysis of the density", "program": "our DFT code", "known_error": "In our tests on over 100 crystals, our DFT code's and VASP's mean charges of an element differed by 0.01 e in the median, and by about 0.3 e at most, in perchlorates, where our DFT code's match a calculation with all the electrons."}, "notes": ["Sites are numbered by element in the order of the structure's list, and are given only where an element's atoms differ by 0.05 e or more.", "A Bader charge is not an oxidation state: in a salt it's usually smaller, and in an alloy it also counts how the atoms share the space.", "Our own script averages the atoms' charges, and gives any maximum of the density on a bond between two like atoms of a non-metal or metalloid to those atoms.", "The values leave out spin–orbit coupling.", "The remaining notes are on the crystal's structure and ground state.", "Without spin–orbit coupling, the gap in r²SCAN+rVV10 of a halide of Tl or Pb is typically about 10% too narrow.", "With spin–orbit coupling a gap in r²SCAN+rVV10 is usually too narrow, so it needn't be nearer the real one than the gap without."], "structure": {"cell": {"a": 10.142, "c": 23.671}, "sites": [["Rb", "9d", 0.5, 0, 0.5], ["Tl", "9e", 0.5, 0, 0], ["Ge", "3b", 0, 0, 0.5], ["I", "6c", 0, 0, 0.2538], ["I", "18h", 0.142, 0.858, 0.5744]], "relaxed_in": "r²SCAN+rVV10", "starting_structure": "a calculated one from the Alexandria database"}, "values": {"mean_charges_e": {"Rb": 0.82, "Tl": 0.6, "Ge": 0.8, "I": -0.63}, "charges_of_unlike_sites_e": {"I1": -0.7, "I2": -0.61}, "mean_basin_volumes_Å3": {"Rb": 29.9, "Tl": 34.5, "Ge": 20.2, "I": 53.2}}, "ground_state": {"method": "r²SCAN+rVV10", "program": "our DFT code", "energy_above_hull_meV_per_atom": 47, "magnetic_order": "none"}, "notes_on_the_results": {"notes": ["The basins leave out 9% of the cell, where the density is under 0.001 electrons per bohr³."]}, "run_times": {"this_property": ["Our DFT code, r²SCAN+rVV10 single point with Bader charges (15 atoms, 4×4×4 k-mesh): 39 s on 4 vCPUs (AMD EPYC)."]}}